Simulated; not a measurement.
{"formula": "TaMnB4", "space_group": "P6/mmm", "property": "orbital make-up of the electronic states", "method": {"name": "r²SCAN, with Löwdin's projections of the states", "program": "our DFT code", "known_error": "In our tests on 61 crystals, our DFT code and VASP agreed within 0.05 eV on a centre and 1 point on a share nine times in ten, but another choice of orbitals often changes a share by 10 to 60% of itself, and typically moves a centre by 0.1 eV, or by 0.3 for an early metal's d and 0.7 for a metal's p."}, "notes": ["Our DFT code projects the states on free atoms' orbitals, made orthogonal by Löwdin's method, and our own script averages over energy, so counts and shares are approximate.", "A shell's centre is the mean energy of the middle 80% of its filled states, over all its element's atoms, and its marks are the means around their 10% and 90% points. Its count includes its share of the bonds, so a formally empty shell has one too.", "Energies are from the Fermi level, and states are counted down to −12 eV, or −17 for Ta 5d and B 2p. A shell may have gaps between its marks, so its centre is a mean and needn't be a level. Weight in a distant band can pull a mark far out, and the centre too.", "Densities of states are of both spins, and are converged to about 5%, except beside narrow peaks and in dips. Those at the Fermi level are averaged over about 0.1 eV, so beside a steep edge they take in its tail.", "The rest of the states lies in shells that aren't named, such as most elements' outer s, or in no orbital, as between the atoms. Most metals' empty p shells aren't projected on, so their neighbours' counts and shares take in part of that weight.", "These states are calculated without spin–orbit coupling, which would split Ta 5d.", "The remaining notes are on the crystal's structure and ground state.", "r²SCAN can give a metal moments that are too large, or that the real one lacks, and can choose the wrong order."], "values": {"filled_shells": {"Ta 5d": {"electrons_per_atom": 3.9, "centre_eV": -4.99, "lower_mark_eV": -10.6, "upper_mark_eV": -1.2}, "Mn 3d": {"electrons_per_atom": 5.6, "centre_eV": -3.47, "lower_mark_eV": -6.4, "upper_mark_eV": -1.2}, "B 2p": {"electrons_per_atom": 2.6, "centre_eV": -6.45, "lower_mark_eV": -11.3, "upper_mark_eV": -2.9}}, "states_at_the_fermi_level_per_eV_per_atom": 0.28, "mean_states_per_eV_per_atom_in_ranges_from_the_fermi_level": {"−1.5 to 0 eV": 0.18, "−0.3 to 0 eV": 0.25, "0 to 0.3 eV": 0.31, "0 to 1.5 eV": 0.42}, "shares_at_the_fermi_level_percent": {"Mn 3d": 40, "Ta 5d": 30, "B 2p": 24, "the rest": 6}, "states_at_the_fermi_level_per_eV_per_atom_of_its_element": {"Ta 5d": 0.5, "Mn 3d": 0.67, "B 2p": 0.1}}, "structure": {"cell": {"a": 3.032, "c": 6.452}, "sites": [["Ta", "1a", 0, 0, 0], ["Mn", "1b", 0, 0, 0.5], ["B", "4h", "1/3", "2/3", 0.261]], "relaxed_in": "r²SCAN", "starting_structure": "a calculated one from the Open Quantum Materials Database"}, "ground_state": {"method": "r²SCAN", "program": "our DFT code", "energy_above_hull_meV_per_atom": 50, "magnetic_order": "ferromagnetic"}, "notes_on_the_results": {"notes": ["Within 1.5 eV of the Fermi level the density of states, per eV and atom and averaged over about 0.1 eV, is highest (0.56) at the upper end of that range. Within 1.5 eV of the Fermi level it is lowest (0.12) at −0.80 eV."]}, "run_times": {"this_property": ["Our DFT code, r²SCAN single point with density of states (6 atoms, 1,014 k-points, 6,250-point k-mesh for the density of states, spin-polarised): 12 s on 16 vCPUs (AMD EPYC)."]}}